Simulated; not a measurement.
{"step": "chain-C6* → CCCC* + C2*", "abbreviations": {"chain-C6": "a chain of bare carbon atoms, C6"}, "face": "Ir(211)", "about": "Part of a survey of atoms and small clusters of C, B, Si and P, some with N or O, which a precursor or co-reactant might leave in the thermal atomic layer deposition of Ir on itself. The slab was cut from the crystal at rev-vdW-DF2's lattice (a = 3.859 Å), and is 8.5 Å thick, with its lowest 50% of atoms held. It has (111) terraces three atoms wide, between (100) steps. In rev-vdW-DF2's tests of this slab with Cl, CO and an adatom, a finer k-mesh than the energies' moved an energy of adsorption by up to 0.008 eV (0.4%), a wider cell (where the site was the same) by 0.009 eV (0.5%), and more held layers by 0.02 eV (1.2%), where the percentages are of those energies' mean size.", "method": "Plane-wave PAW DFT in our DFT code. rev-vdW-DF2 made the structures and vibrations, from starts that learned potentials proposed, and r²SCAN+rVV10, optB88-vdW and RPBE are single points on those structures. optB88-vdW is close kin to rev-vdW-DF2, so their agreement shows little, and RPBE has no dispersion, so it binds large fragments too weakly. A star marks what is adsorbed. Each fragment is alone in its cell on a clean face, where a film that grows is crowded and rough. Energies are electronic, with no zero-point energy unless they say so. The slab is Ir72, with its lowest 36 atoms held, in a cell of 1.09 nm² by 22.5 Å, with a dipole correction. Its k-mesh is 2×2 shifted for structures and 3×3 shifted for energies, which are extrapolated from a Gaussian smearing of 0.2 eV. Each energy had a search for lower electronic states. rev-vdW-DF2's also tested for a magnet, and the other methods have spin only where it found one. Wavenumbers are with the slab held still, so by the reduced mass the stretch of a bond to one of its atoms is too low, by up to about half where that atom is much the lighter. Reactants and products are each at their lowest found, and apart, from runs that aren't among those timed here. Atoms count as bonded within 1.22 times the sum of their covalent radii plus 0.1 Å, and hollows of different stacking aren't told apart.", "search": "The learned potential PET-MAD began 18 scans and 40 guesses with the bonds half made, and refined the lowest, which it also tried at 24 other places. Another learned potential climbed from 32 copies of the lowest tops. DFT tried 3 of the lowest paths, and a lower one may exist. Moves between sites and conformers are taken to be faster than the step. One calculator jumped between all these structures, which is the likely cause of any warning on its trajectory's energy.", "known_errors": ["Against 15 barriers of small molecules on Ru, Rh, Ir and NiAl, derived from measurements (three are those of functionals that match molecular beams, one of them RPBE), the mean absolute error was 0.41 eV (46% of the mean size) in rev-vdW-DF2, 0.50 (55%) in r²SCAN+rVV10, 0.35 (39%) in optB88-vdW and 0.16 (18%) in RPBE. On average rev-vdW-DF2 put the 7 from the gas 0.56 eV (77%) too low, the 5 splittings on the surface 0.29 eV (31%) too low and the 3 recombinations 0.28 eV (22%) too high. In rev-vdW-DF2, 29 differences between them of over 0.2 eV (0.87 on average) were 58% off, and 86% had the right sign. So rev-vdW-DF2 missed our pass mark (0.2 eV and 25%, with differences under 50% off and 85% right in sign). RPBE met it. Trends between faces are barely tested. No measured case had a halogen, a precursor or a large ligand, or was on Mo or a silicide.", "No measured case had B, Si, P, a bare cluster or a C–C scission, and the error in an energy of formation grows with each atom.", "A random 162 steps were searched again on PET-MAD alone, about three times as hard and from another seed. In rev-vdW-DF2 its top was over 0.1 eV lower (about 14% of a typical barrier) in 24, and that much higher in 11. Only 10 of the lower ones were converged saddles that lead to the products, and those were at most 0.5 eV lower.", "As a test of the program alone, VASP made r²SCAN+rVV10 single points on the same structures for 1099 steps of smaller fragments without spin. Its barriers differed from our DFT code's by a mean 0.004 eV (0.6% of their mean size), and by at most 0.03."], "outcome": "The top is a saddle that was converged on DFT's forces, with a negative curvature along its mode. DFT relaxations from its two sides gave the structures before and after it. Those could stop at 0.05 eV/Å, so either may be a shelf and no true minimum.", "top_above_the_reactants_eV": {"rev-vdW-DF2": 1.25, "r²SCAN+rVV10": 1.44, "optB88-vdW": 0.99, "RPBE": 0.96, "range": "0.48 eV, 41% of their mean size (0.45 eV without RPBE)"}, "reaction_energy_eV": {"rev-vdW-DF2": -0.86, "r²SCAN+rVV10": -0.94, "optB88-vdW": -0.79, "RPBE": -0.92, "range": "0.15 eV, 17% of their mean size (0.15 eV without RPBE)", "signs": "agree"}, "rates": {"about": "By transition-state theory, at kT/h over the highest in free energy of the top and the two sides, with no tunnelling, diffusion or count of equivalent paths. Where two fragments meet, a constant is per site, and is to be multiplied by both coverages. The adsorbate's atoms vibrate harmonically on a rigid slab, with imaginary modes and those under 50 cm⁻¹ raised to that, which understates the entropy of what is loosely bound.", "°C": [200, 300, 400], "forward": {"rev-vdW-DF2_zero_point_change_to_the_top_eV": -0.06, "rev-vdW-DF2_prefactor_over_the_top_at_300_°C_per_s": "2.6e+13", "log10_rate_constant_per_s": {"rev-vdW-DF2": [0.6, 2.9, 4.5], "r²SCAN+rVV10": [-1.4, 1.3, 3.2], "optB88-vdW": [3.3, 5.2, 6.5], "RPBE": [3.7, 5.5, 6.7], "range": [5.1, 4.2, 3.5], "range_without_RPBE": [4.7, 3.9, 3.3]}}, "backward": {"rev-vdW-DF2_zero_point_change_to_the_top_eV": 0.0, "rev-vdW-DF2_prefactor_over_the_top_at_300_°C_per_s": "1.4e+13", "log10_rate_constant_per_s": {"rev-vdW-DF2": [-9.4, -5.4, -2.6], "r²SCAN+rVV10": [-12.3, -7.8, -4.6], "optB88-vdW": [-6.0, -2.6, -0.2], "RPBE": [-6.9, -3.4, -0.9], "range": [6.3, 5.2, 4.4], "range_without_RPBE": [6.3, 5.2, 4.4]}}}, "in_rev-vdW-DF2": {"apart": {"chain-C6*": "C to 4 Ir; C to 2 Ir (×5)", "C2*": "C to 2 Ir; C to 3 Ir", "CCCC*": "C to 4 Ir; C to 2 Ir (×3)"}, "along_the_path": {"before": {"eV_against_the_top_on_the_structures_mesh": -0.5, "parting_C4–C5_Å": 1.46, "bonded": "C to 3 Ir (×2); C to 1 Ir (×2); C to 2 Ir"}, "top": {"eV_against_the_top_on_the_structures_mesh": 0.0, "parting_C4–C5_Å": 1.93, "bonded": "C to 3 Ir (×2); C to 1 Ir (×2); C to 2 Ir"}, "after": {"eV_against_the_top_on_the_structures_mesh": -1.36, "parting_C4–C5_Å": 3.01, "bonded": "C to 3 Ir (×2); C to 1 Ir; C to 2 Ir (×2)"}}, "at_the_top": {"bonds_to_the_slab_Å": {"C1–Ir(s)": [2.07, 2.1, 2.12], "C2–Ir(s)": [2.18], "C4–Ir(s)": [1.98], "C5–Ir(s)": [2.04, 2.08], "C6–Ir(s)": [1.97, 2.02, 2.14]}, "own_bonds_Å": {"C1–C2": 1.38, "C2–C3": 1.32, "C3–C4": 1.3, "C4–C5": 1.93, "C5–C6": 1.41}, "bader_charge_e": -1.23, "bader_charges_e": {"C1": -0.28, "C2": -0.18, "C3": -0.04, "C4": -0.13, "C5": -0.23, "C6": -0.37}, "work_function_eV": {"clean": 5.53, "with_it": 5.63}, "d_band_centre_of_the_bonded_atoms_when_clean_eV": -2.08, "largest_move_of_a_slab_atom_Å": 0.33, "wavenumbers_cm-1": "440i 225 255 307 333 363 393 403 409 442 474 498 517 601 888 1168 1459 1682", "structure_Å": "C1 0.00 0.00 1.14; C2 -1.00 -0.92 1.40; C3 -2.03 -1.69 1.72; C4 -3.11 -2.37 1.49; C5 -4.62 -1.39 0.79; C6 -3.95 -0.40 0.04; Ir(s) -0.58 -0.82 -0.73; Ir(s) 1.84 -0.03 0.13; Ir(s) -0.29 1.76 0.08; Ir(s) -4.26 -3.36 0.22; Ir(s) -6.53 -1.61 0.11; Ir(s) -3.02 -1.63 -1.45; Ir(s) -5.22 0.18 -1.41; Ir(s) -2.74 1.01 -0.61"}}, "run_times": ["a search for a fragment's poses with the learned potential PET-MAD (78 atoms): 462 s on 16 vCPUs (Intel Xeon).", "a search for a step's saddles with the learned potential PET-MAD (78 atoms): 804 s on 16 vCPUs (AMD EPYC).", "rev-vdW-DF2 search for a saddle and its ends in our DFT code, with the learned potential PET-MAD choosing the steps, 2 runs (78 atoms): 485 to 1,039 s each on 16 vCPUs (AMD EPYC, Intel Xeon).", "rev-vdW-DF2 relaxation of a slab in our DFT code (72 atoms): 37 s on 16 vCPUs (AMD EPYC).", "rev-vdW-DF2 single point on a slab in our DFT code, with a search for lower electronic states, 3 runs (72 to 78 atoms): 26 to 346 s each on 16 vCPUs (AMD EPYC).", "r²SCAN+rVV10 single point on a slab in our DFT code, with a search for lower electronic states, 2 runs (72 to 78 atoms): 165 to 189 s each on 16 vCPUs (AMD EPYC).", "optB88-vdW single point on a slab in our DFT code, with a search for lower electronic states, 2 runs (72 to 78 atoms): 40 to 58 s each on 16 vCPUs (AMD EPYC).", "RPBE single point on a slab in our DFT code, with a search for lower electronic states, 2 runs (72 to 78 atoms): 47 to 56 s each on 16 vCPUs (AMD EPYC, Intel Xeon).", "searches for saddles and their ends with a learned potential, and not DFT (78 atoms): 22 s on one shared H100.", "rev-vdW-DF2 force constants of an adsorbate by finite differences in our DFT code (78 atoms): 552 s on 16 vCPUs (AMD EPYC)."]}